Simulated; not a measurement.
{"formula": "La2Zr2O7", "space_group": "Fd-3m", "property": "electronic permittivity and Born charges", "method": {"name": "HSE06 perturbation theory, with the ions held, on the structure from r²SCAN", "program": "dft", "known_error": "In our tests of HSE06 on 19 crystals without moments, the electronic permittivity was typically 2% from the measured one, and at worst 35% too low."}, "notes": ["The indices and the reflectance, at normal incidence, hold well below the gap and above the vibrations, and the polarisability is by Clausius and Mossotti's relation.", "Tensors have x along a and y in the plane of a and b, and a Born tensor is that of the atom at its site's listed position, with a row for each direction of the field. An element's sites are numbered in the structure's order.", "The structure's stability wasn't tested in HSE06.", "The remaining notes are on the crystal's structure and ground state.", "The gap in r²SCAN is typically 20 to 30% too narrow, by our tests."], "caution": "The crystal's structure or ground state is in some doubt; see the notes after the results.", "structure": {"origin_choice": 2, "cell": {"a": 10.814}, "sites": [["La", "16c", 0, 0, 0], ["Zr", "16d", 0.5, 0.5, 0.5], ["O", "8a", 0.125, 0.125, 0.125], ["O", "48f", 0.4184, 0.125, 0.125]], "relaxed_in": "r²SCAN", "starting_structure": "a measured one from the Crystallography Open Database"}, "values": {"electronic_permittivity": 4.18, "refractive_index": 2.04, "principal_refractive_indices": [2.044, 2.044, 2.044], "birefringence": 0.0, "reflectance_below_the_gap": 0.118, "electronic_polarisability_Å3_per_formula_unit": 19.4, "electronic_permittivity_tensor": [[4.18, 0, 0], [0, 4.18, 0], [0, 0, 4.18]], "born_charges_e": [{"site": "La", "mean": 4.1, "tensor": [[4.1, 0.15, 0.15], [0.15, 4.1, 0.15], [0.15, 0.15, 4.1]]}, {"site": "Zr", "mean": 5.51, "tensor": [[5.51, -0.32, -0.32], [-0.32, 5.51, -0.32], [-0.32, -0.32, 5.51]]}, {"site": "O1", "mean": -2.77}, {"site": "O2", "mean": -2.74, "tensor": [[-2.42, 0, 0], [0, -2.9, -0.98], [0, -0.98, -2.9]]}]}, "ground_state": {"method": "r²SCAN", "program": "dft", "energy_above_hull_meV_per_atom": 0, "magnetic_order": "none"}, "notes_on_the_results": {"notes": ["The remaining notes are on the crystal's structure and ground state.", "Learned potentials relaxed some other structures of this formula and put them higher, and DFT didn't calculate them, so one may still be lower."]}, "run_times": {"this_property": ["HSE06 single point (22 atoms, 2×2×2 k-mesh): 27 s on 16 vCPUs (AMD EPYC).", "HSE06 DFPT permittivity and Born charges with their ground state (22 atoms, 2×2×2 k-mesh, 4×4×4 k-mesh for the field's response in a reduced basis, 2×2×2 k-mesh for the exact exchange in that response): 11 min on 16 vCPUs (AMD EPYC).", "Together these used 3.1 vCPU-hours."]}}